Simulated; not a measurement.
{"material": "amorphous SiO₂/largely crystalline HfO₂ with an oxide layer of 50% Gd and 50% Ho", "family": "dipole layers between amorphous silica and largely crystalline hafnia", "design": {"dopant": "Ho", "codopant": "Gd", "share": 50}, "added_cations_1e14_per_cm2": {"Gd": 3.63, "Ho": 3.63}, "method": "Learned potentials made this structure. NEP89 quenched the two films, and PET-MAD relaxed them, and then, with every mass set to 25 u, melted the middle of the stack at 5000 K, held it at 3200 K for 4.5 ps, cooled it to 1400 K in 9 ps and then to 100 K, and relaxed it. r²SCAN in VASP at 420 eV (PAW, Γ point, dipole correction) then relaxed it for up to 12 steps, towards 0.12 eV/Å. Atoms tagged 0 stayed where the potentials put them, and those tagged 2 moved as one body. A threshold shift is the vacuum step of a blank, which is the same stack with a layer of HfO₂, less this stack's. The learned potential is poor for open 4f shells, so it melted Y in place of Gd, and only the DFT relaxation tells the two apart. There Gd is trivalent, with its 4f electrons held in the core, so their levels are left out of the gap. The learned potential is poor for open 4f shells, so it melted Y in place of Ho, and only the DFT relaxation tells the two apart. There Ho is trivalent, with its 4f electrons held in the core, so their levels are left out of the gap. Our DFT code has no PAW file of Eu, Gd or Yb with 4f in the core, so VASP calculated these cells. The undoped ones are our DFT code's.", "check_against_measurements": "This method missed its check: for six elements, differences between mean shifts were 0.32 V off, where 0.25 was allowed and predicting no change gives 0.44. That supports a large change's direction, and not its size. The other quantities are unchecked. Measured with Gd alone, in other stacks: about −0.35 V from a cap of unknown dose, though +0.11 V without the gate's silicon overlayer (Caraveo-Frescas et al., Applied Physics Letters, 2012). No measured shift was compared for Ho.", "limits": "There is no silicon channel, gate metal or fixed charge, and the layer was put at the interface by hand. The potentials have no explicit long-range electrostatics. PET-MAD's energies favour large dipoles more than r²SCAN's do, so it probably exaggerates differences between layers. The slab's free faces can set its gap. The melt's height is fixed by an assumed volume for each oxide, which the added thickness mostly repeats.", "note": "This is one small glass. Its step scatters from glass to glass by 0.6 to 1.2 V, depending on the layer, so only the mean of many is a prediction. A state's shares are of its weight inside VASP's PAW spheres, and another division would give other shares.", "caution": "Some of these results are doubtful; see the notes after them.", "zero_of_the_shifts": "The blank only adds HfO₂ to HfO₂, which should shift nothing, yet its vacuum step lies 0.26 ± 0.05 V from that of the stack with no layer, for an unknown cause. So the zero of these shifts is unsure by about that much, and those from the blank were mostly more negative than the measured ones.", "threshold_shift_of_all_cells_V": {"mean": -0.358, "standard_error": 0.07, "cells": 127, "mean_from_the_stack_with_no_layer": -0.099}, "r2SCAN": {"vacuum_step_hafnia_less_silica_eV": -1.012, "slab_gap_eV": 4.339, "highest_filled_state_shares": {"O": 0.92, "Si": 0.0, "Hf": 0.05, "Gd": 0.02, "Ho": 0.02}, "lowest_empty_state_shares": {"O": 0.16, "Si": 0.0, "Hf": 0.83, "Gd": 0.0, "Ho": 0.0}, "threshold_shift_V": -0.932, "largest_force_left_eV_per_angstrom": 0.224, "dopants": {"Gd": {"effective_coordination_number": 4.92, "oxygen_bond_angstrom": 2.267, "share_of_its_oxygens_on_Si": 0.72, "share_of_its_oxygens_on_Hf": 0.33}, "Ho": {"effective_coordination_number": 4.99, "oxygen_bond_angstrom": 2.252, "share_of_its_oxygens_on_Si": 0.33, "share_of_its_oxygens_on_Hf": 0.72}}, "Si_O_Si_bridges": 41, "oxygens_on_one_Si": 14, "O_O_bonds": 0}, "structure_from_the_learned_potentials": {"cell_angstrom": [10.5, 10.5, 29.0], "elements": "O O O O O Si Si O Si Si Si Si O O O O O O Si O O O Si O Si Si O Si Si O O O O O O Si O O O O Si O O O O Si Si Si O O O Si Si Si O O O O O O O Si O O O Si O O Si Si O O Hf Hf O Hf Hf O Hf O O O O O Hf O O O O Hf O O Hf Hf Hf Hf Hf O Hf O O Hf Hf O O O O O O O O Hf O O Hf O Hf O O O O O Hf O O Hf O O O O O Hf O O O O Hf O Hf O O O Hf O O O O Gd Gd O O Ho O O Gd O Ho Gd O O O Ho O Ho", "tags": "11100010101011010011110001001100010111001110101101010011110111000111000021212112221112111112212111112221211122222222222121111112212221112112122211111111111111111111", "positions_angstrom": [[7.347, 0.893, 9.442], [1.822, 2.842, 11.344], [10.274, 1.455, 12.155], [3.056, 2.138, 5.179], [9.836, 2.84, 7.472], [6.588, 8.017, 8.428], [0.891, 4.518, 13.818], [6.633, 6.939, 7.224], [2.683, 9.097, 9.894], [5.746, 5.693, 6.736], [7.276, 3.593, 12.823], [9.728, 3.36, 5.917], [9.1, 9.803, 10.445], [0.678, 8.152, 15.704], [7.892, 8.933, 8.274], [2.496, 5.216, 10.072], [4.562, 0.267, 6.346], [6.863, 2.815, 7.412], [9.377, 5.11, 11.746], [1.805, 5.191, 12.583], [7.243, 2.361, 11.756], [6.383, 7.543, 9.975], [1.737, 2.535, 6.013], [1.404, 1.349, 7.089], [3.181, 6.99, 6.592], [1.937, 6.358, 9.093], [0.522, 5.616, 8.421], [4.098, 9.515, 7.213], [0.217, 2.448, 10.986], [8.112, 3.071, 14.091], [2.936, 9.624, 8.364], [5.341, 8.984, 8.102], [10.031, 4.957, 6.042], [9.949, 3.852, 10.853], [1.696, 6.51, 6.191], [2.512, 4.317, 11.409], [3.938, 8.351, 10.58], [5.738, 8.806, 12.397], [3.284, 7.019, 8.226], [5.412, 4.876, 8.098], [5.43, 10.407, 12.76], [0.446, 1.736, 9.575], [7.789, 4.862, 11.965], [1.871, 3.975, 6.781], [4.015, 5.6, 14.217], [6.883, 3.196, 5.817], [0.032, 9.028, 14.503], [4.769, 5.13, 12.878], [3.531, 8.483, 6.09], [4.004, 4.058, 11.917], [0.426, 2.668, 5.057], [5.337, 7.805, 11.197], [5.512, 3.273, 8.212], [0.095, 1.511, 8.044], [1.538, 7.799, 9.759], [9.709, 6.501, 11.097], [1.873, 9.992, 10.948], [1.273, 5.482, 15.055], [6.562, 4.777, 5.688], [5.46, 0.59, 11.248], [6.598, 0.363, 13.762], [8.449, 10.246, 9.067], [9.449, 0.382, 7.946], [4.343, 6.039, 6.012], [8.344, 2.953, 5.209], [6.428, 1.638, 10.532], [5.582, 2.78, 9.736], [5.119, 6.377, 11.936], [0.892, 5.282, 6.882], [4.426, 1.811, 5.97], [4.299, 2.592, 7.393], [5.72, 2.302, 5.122], [7.538, 1.871, 23.513], [0.873, 0.449, 19.207], [2.286, 0.728, 23.932], [3.943, 8.672, 19.797], [4.038, 1.878, 23.513], [5.884, 4.167, 20.229], [7.443, 9.642, 19.248], [2.283, 5.981, 23.94], [0.535, 3.131, 21.934], [9.286, 8.421, 23.882], [4.909, 1.654, 18.824], [2.266, 9.864, 20.324], [2.77, 5.826, 18.699], [5.79, 0.728, 23.936], [8.998, 6.765, 16.466], [4.252, 4.443, 18.19], [2.105, 2.075, 19.7], [7.624, 3.02, 19.792], [7.637, 1.133, 19.392], [0.533, 5.657, 22.126], [4.033, 7.131, 23.51], [2.194, 9.067, 16.901], [9.286, 9.789, 22.404], [8.143, 3.158, 16.194], [0.329, 7.807, 19.901], [0.64, 8.942, 18.375], [0.6, 3.654, 19.605], [7.309, 7.481, 18.63], [9.283, 5.979, 23.943], [0.535, 1.874, 23.513], [5.787, 9.792, 22.408], [5.728, 9.55, 20.264], [5.785, 5.984, 23.94], [3.845, 9.472, 17.982], [4.578, 6.831, 19.15], [2.388, 4.54, 20.305], [7.538, 0.406, 22.115], [5.785, 3.17, 23.888], [9.286, 3.166, 23.896], [2.285, 9.795, 22.404], [2.282, 8.422, 23.876], [0.535, 8.383, 21.923], [7.536, 7.128, 23.512], [0.535, 0.41, 22.118], [9.285, 4.538, 22.421], [7.545, 3.129, 21.934], [5.782, 8.424, 23.882], [0.577, 0.082, 14.449], [4.036, 8.383, 21.924], [9.889, 4.144, 16.346], [0.18, 5.94, 16.795], [3.3, 8.922, 15.306], [10.212, 2.064, 18.797], [3.975, 3.011, 19.738], [1.559, 0.501, 17.342], [7.54, 8.378, 21.926], [4.035, 5.656, 22.127], [6.86, 9.821, 17.344], [4.039, 0.409, 22.12], [5.786, 4.544, 22.418], [2.287, 3.169, 23.888], [3.936, 0.226, 13.26], [9.247, 4.149, 20.325], [7.526, 4.08, 18.084], [0.534, 7.13, 23.51], [0.212, 6.058, 18.928], [6.238, 5.776, 18.506], [9.284, 0.723, 23.934], [2.275, 7.345, 19.981], [7.537, 5.655, 22.126], [2.283, 4.542, 22.417], [4.037, 3.131, 21.931], [9.927, 4.891, 13.273], [8.925, 9.104, 14.447], [6.168, 2.613, 16.181], [10.464, 8.459, 11.212], [8.742, 0.852, 13.906], [5.912, 4.16, 13.512], [6.004, 6.035, 16.589], [1.068, 2.433, 16.354], [1.508, 4.224, 17.816], [2.288, 6.885, 17.082], [7.317, 7.907, 16.301], [3.371, 2.334, 16.108], [4.967, 0.848, 16.862], [1.971, 0.893, 12.92], [1.247, 2.979, 14.128], [0.802, 8.314, 13.22], [9.162, 1.552, 15.978], [4.619, 4.081, 15.94], [9.43, 9.527, 20.161], [2.483, 7.229, 14.375]]}, "structure_after_r2SCAN": {"cell_angstrom": [10.5, 10.5, 29.0], "elements": "O O O O O Si Si O Si Si Si Si O O O O O O Si O O O Si O Si Si O Si Si O O O O O O Si O O O O Si O O O O Si Si Si O O O Si Si Si O O O O O O O Si O O O Si O O Si Si O O Hf Hf O Hf Hf O Hf O O O O O Hf O O O O Hf O O Hf Hf Hf Hf Hf O Hf O O Hf Hf O O O O O O O O Hf O O Hf O Hf O O O O O Hf O O Hf O O O O O Hf O O O O Hf O Hf O O O Hf O O O O Gd Gd O O Ho O O Gd O Ho Gd O O O Ho O Ho", "tags": "11100010101011010011110001001100010111001110101101010011110111000111000021212112221112111112212111112221211122222222222121111112212221112112122211111111111111111111", "positions_angstrom": [[7.38, 0.895, 9.399], [1.954, 2.839, 11.285], [10.427, 1.472, 12.167], [3.056, 2.138, 5.179], [9.836, 2.84, 7.472], [6.588, 8.017, 8.428], [1.158, 4.505, 13.843], [6.633, 6.939, 7.224], [2.741, 9.076, 9.899], [5.746, 5.693, 6.736], [7.48, 3.557, 12.814], [9.728, 3.36, 5.917], [9.12, 9.794, 10.453], [1.078, 8.159, 15.749], [7.892, 8.933, 8.274], [2.561, 5.212, 10.039], [4.562, 0.267, 6.346], [6.863, 2.815, 7.412], [9.58, 5.102, 11.798], [2.025, 5.173, 12.572], [7.395, 2.399, 11.68], [6.408, 7.506, 9.962], [1.737, 2.535, 6.013], [1.404, 1.349, 7.089], [3.181, 6.99, 6.592], [1.941, 6.359, 9.099], [0.522, 5.616, 8.421], [4.098, 9.515, 7.213], [0.339, 2.448, 10.976], [8.35, 3.044, 14.063], [2.936, 9.624, 8.364], [5.341, 8.984, 8.102], [10.031, 4.957, 6.042], [10.089, 3.861, 10.85], [1.696, 6.51, 6.191], [2.664, 4.303, 11.364], [3.983, 8.304, 10.589], [5.834, 8.79, 12.368], [3.284, 7.019, 8.226], [5.412, 4.876, 8.098], [5.631, 10.39, 12.793], [0.486, 1.725, 9.564], [7.992, 4.885, 12.047], [1.871, 3.975, 6.781], [4.222, 5.468, 14.239], [6.883, 3.196, 5.817], [0.357, 8.926, 14.519], [4.923, 5.04, 12.86], [3.531, 8.483, 6.09], [4.168, 4.012, 11.84], [0.426, 2.668, 5.057], [5.39, 7.775, 11.204], [5.512, 3.273, 8.212], [0.095, 1.511, 8.044], [1.573, 7.805, 9.774], [9.896, 6.499, 11.158], [1.986, 10.001, 10.972], [1.555, 5.516, 15.032], [6.562, 4.777, 5.688], [5.612, 0.592, 11.289], [6.871, 0.263, 13.746], [8.469, 10.232, 9.071], [9.449, 0.382, 7.946], [4.343, 6.039, 6.012], [8.344, 2.953, 5.209], [6.517, 1.654, 10.52], [5.611, 2.756, 9.728], [5.185, 6.359, 11.974], [0.892, 5.282, 6.882], [4.426, 1.811, 5.97], [4.299, 2.592, 7.393], [5.72, 2.302, 5.122], [8.108, 1.927, 23.453], [1.511, 0.477, 19.096], [2.855, 0.783, 23.872], [4.509, 8.71, 19.74], [4.607, 1.933, 23.452], [6.426, 4.269, 20.2], [7.984, 9.713, 19.198], [2.852, 6.037, 23.88], [1.105, 3.186, 21.874], [9.855, 8.476, 23.822], [5.556, 1.762, 18.869], [2.852, 9.921, 20.269], [3.282, 5.89, 18.651], [6.36, 0.783, 23.876], [9.419, 6.754, 16.501], [4.768, 4.503, 18.163], [2.713, 2.12, 19.634], [8.136, 3.07, 19.756], [8.262, 1.19, 19.362], [1.103, 5.712, 22.065], [4.603, 7.187, 23.45], [2.725, 9.042, 16.821], [9.856, 9.844, 22.343], [8.572, 3.203, 16.162], [0.887, 7.88, 19.87], [1.234, 8.997, 18.343], [1.169, 3.652, 19.583], [7.746, 7.548, 18.574], [9.853, 6.035, 23.883], [1.104, 1.93, 23.453], [6.356, 9.848, 22.347], [6.278, 9.617, 20.21], [6.355, 6.039, 23.879], [4.362, 9.478, 17.907], [5.092, 6.877, 19.084], [2.934, 4.596, 20.257], [8.108, 0.462, 22.055], [6.354, 3.225, 23.827], [9.856, 3.221, 23.835], [2.854, 9.85, 22.344], [2.852, 8.478, 23.816], [1.104, 8.438, 21.863], [8.106, 7.184, 23.452], [1.104, 0.465, 22.057], [9.855, 4.594, 22.36], [8.114, 3.184, 21.874], [6.351, 8.479, 23.822], [0.824, -0.012, 14.344], [4.606, 8.439, 21.864], [10.34, 4.147, 16.365], [0.604, 5.956, 16.817], [3.691, 8.842, 15.17], [10.89, 2.094, 18.639], [4.536, 3.104, 19.712], [2.14, 0.507, 17.221], [8.11, 8.434, 21.866], [4.604, 5.711, 22.067], [7.339, 9.915, 17.332], [4.608, 0.465, 22.06], [6.355, 4.599, 22.357], [2.857, 3.224, 23.827], [4.179, 0.296, 13.338], [9.807, 4.125, 20.253], [8.002, 4.104, 18.049], [1.103, 7.186, 23.449], [0.732, 6.148, 18.916], [6.743, 5.824, 18.45], [9.854, 0.778, 23.873], [2.83, 7.414, 19.917], [8.107, 5.711, 22.066], [2.852, 4.597, 22.356], [4.607, 3.187, 21.87], [10.177, 4.817, 13.3], [9.237, 8.977, 14.483], [6.607, 2.66, 16.182], [10.554, 8.498, 11.31], [9.034, 0.8, 13.944], [6.084, 4.076, 13.471], [6.475, 6.035, 16.535], [1.612, 2.519, 16.437], [2.004, 4.302, 17.802], [2.785, 6.88, 17.002], [7.758, 7.975, 16.223], [3.837, 2.433, 16.216], [5.466, 0.948, 16.936], [2.209, 0.944, 12.908], [1.568, 2.978, 14.171], [1.064, 8.145, 13.248], [9.487, 1.561, 15.968], [5.082, 4.131, 15.94], [9.973, 9.538, 20.113], [2.803, 7.172, 14.322]]}, "notes_on_the_results": {"known_limit": "Where our DFT code holds a lanthanide's 4f shell in the core, it uses pslibrary's PAW files with an added f projector. That projector was set by agreement with VASP, so a repeat in VASP isn't wholly independent. "}, "run_times": ["melt and quench of 2 cells with the learned potential PET-MAD, 64 runs (164 atoms): 2,110 to 5,670 s each on 4 vCPUs (AMD EPYC, Intel Xeon).", "r²SCAN relaxation in VASP, 128 runs (164 atoms): 1,532 to 10,243 s each on 16 vCPUs (AMD EPYC, Intel Xeon).", "HSE06 single point in VASP, 4 runs (164 atoms): 1,679 to 2,540 s each on 16 vCPUs (AMD EPYC, Intel Xeon)."]}